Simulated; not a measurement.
{"formula": "BiScBr6", "space_group": "C2", "property": "orbital make-up of the electronic states", "method": {"name": "r²SCAN+rVV10, with Löwdin's projections of the states", "program": "our DFT code", "known_error": "In our tests on 61 crystals, our DFT code and VASP agreed within 0.05 eV on a centre and 1 point on a share nine times in ten, but another choice of orbitals often changes a share by 10 to 60% of itself, and typically moves a centre by 0.1 eV, or by 0.3 for an early metal's d and 0.7 for a metal's p."}, "notes": ["Our DFT code projects the states on free atoms' orbitals, made orthogonal by Löwdin's method, and our own script averages over energy, so counts and shares are approximate.", "A shell's centre is the mean energy of the middle 80% of its filled states, over all its element's atoms, and its marks are the means around their 10% and 90% points. Its count includes its share of the bonds, so a formally empty shell has one too.", "Energies are from the valence-band top, and states are counted down to −17 eV. A shell may have gaps between its marks, so its centre is a mean and needn't be a level. Weight in a distant band can pull a mark far out, and the centre too.", "The shares of the highest filled and the lowest empty state are means over any states that are degenerate with them. Those within 0.3 eV can differ, since a flatter band nearby can outweigh that state.", "The rest of the states lies in shells that aren't named, such as most elements' outer s, or in no orbital, as between the atoms. Most metals' empty p shells aren't projected on, so their neighbours' counts and shares take in part of that weight.", "The d shell of Sc is wide enough to take in part of the neighbours' states, so its weight in the filled states can be too high.", "These states are calculated without spin–orbit coupling, which would split Bi 6p and Br 4p.", "The remaining notes are on the crystal's structure and ground state.", "Without spin–orbit coupling, the gap in r²SCAN+rVV10 of a compound of Pb, Bi or Po can be far wider than the real one, as it is in PbTe and Bi₂Te₃.", "With spin–orbit coupling a gap in r²SCAN+rVV10 is usually too narrow, so it needn't be nearer the real one than the gap without."], "values": {"filled_shells": {"Bi 6s": {"electrons_per_atom": 2.0, "centre_eV": -9.29, "lower_mark_eV": -12.6, "upper_mark_eV": -2.5}, "Bi 6p": {"electrons_per_atom": 2.0, "centre_eV": null, "lower_mark_eV": null, "upper_mark_eV": -2.2}, "Sc 3d": {"electrons_per_atom": 1.5, "centre_eV": null, "lower_mark_eV": null, "upper_mark_eV": -1.0}, "Br 4p": {"electrons_per_atom": 5.4, "centre_eV": -1.62, "lower_mark_eV": -3.2, "upper_mark_eV": -0.5}}, "shares_within_0.3_eV_of_the_valence_band_top_percent": {"Br 4p": 88, "Bi 6s": 10, "Sc 3d": 2}, "shares_within_0.3_eV_of_the_conduction_band_bottom_percent": {"Sc 3d": 85, "Br 4p": 8, "Bi 6p": 5, "the rest": 2}, "shares_of_the_highest_filled_state_percent": {"Br 4p": 88, "Bi 6s": 10, "Sc 3d": 2}, "shares_of_the_lowest_empty_state_percent": {"Sc 3d": 84, "Bi 6p": 7, "Br 4p": 6, "the rest": 3}}, "structure": {"cell": {"a": 6.936, "b": 12.03, "c": 6.701, "beta": 110.01}, "sites": [["Bi", "2a", 0, 0, 0], ["Sc", "2a", 0, 0.3324, 0], ["Br", "4c", 0.2346, 0.1777, 0.2519], ["Br", "4c", 0.2309, 0.3322, 0.7559], ["Br", "4c", 0.2371, 0.4874, 0.2486]], "relaxed_in": "r²SCAN+rVV10", "starting_structure": "a guess, made by putting other elements into another crystal's structure, and relaxing or resizing it with learned potentials"}, "ground_state": {"method": "r²SCAN+rVV10", "program": "our DFT code", "energy_above_hull_meV_per_atom": 3, "magnetic_order": "none"}, "notes_on_the_results": {"notes": ["Part of Bi 6p lies far down, among the s bands, which pull its lower mark down to −12.7 eV, and can pull its centre too, which comes out at −4.04 eV, so neither is given as a value.", "Part of Sc 3d lies far down, among the s bands, which pull its lower mark down to −9.2 eV, and can pull its centre too, which comes out at −2.20 eV, so neither is given as a value."]}, "run_times": {"this_property": ["Our DFT code, r²SCAN+rVV10 single point with density of states (8 atoms, 100 k-points, 900-point k-mesh for the density of states): 62 s on 16 vCPUs (Intel Xeon)."]}}